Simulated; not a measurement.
{"formula": "MgSO3", "space_group": "R-3", "property": "band gap", "method": {"name": "HSE06, without phonons or spin–orbit coupling, but for the values that name the coupling", "program": "dft"}, "notes": ["HSE06's band edges were sought on its k-mesh, at points where the ground state's bands lie at or near their edges, and where its own levels pointed to a narrower gap. So a place that symmetry doesn't fix is usually taken from those bands, and is only rough.", "Coordinates of k are in the reciprocal axes of the conventional cell."], "caution": "The crystal's structure or ground state is in some doubt; see the notes after the results.", "structure": {"cell": {"a": 12.589, "c": 7.743}, "sites": [["Mg", "18f", 0.0439, 0.2721, 0.0852], ["S", "18f", 0.0129, 0.1687, 0.6961], ["O", "18f", 0.0163, 0.7341, 0.3721], ["O", "18f", 0.0402, 0.8551, 0.1191], ["O", "18f", 0.0891, 0.8469, 0.7259]], "relaxed_in": "r²SCAN", "starting_structure": "a calculated one from the Materials Project"}, "values": {"band_gap_eV": 6.44, "gap_type": "indirect, but nearly direct", "valence_top_at": "zone-boundary point k = (0.5, 0, 0.5)", "conduction_bottom_at": "near k = (0, 0.67, 0.5)", "least_direct_gap_eV": 6.46, "least_direct_gap_at": "zone-boundary point k = (0.5, 0, 0.5)", "band_gap_with_spin_orbit_eV": 6.44}, "ground_state": {"method": "r²SCAN", "program": "dft", "energy_above_hull_meV_per_atom": 76, "band_gap_eV": 5.32, "magnetic_order": "none"}, "notes_on_the_results": {"notes": ["Spin–orbit coupling doesn't change the gap in r²SCAN on this structure, and so is taken not to change HSE06's.", "The remaining notes are on the crystal's structure and ground state.", "Learned potentials relaxed some other structures of this formula and put them higher, and DFT didn't calculate them, so one may still be lower."], "on_the_method": {"known_error": "In our tests on 19 crystals other than halides to which it gave over 6 eV, HSE06 missed the measured gap, mostly an edge of absorption, by 0.65 eV on average, and was usually too narrow."}}, "run_times": {"this_property": ["HSE06 single point with band energies (30 atoms, 3×3×3 k-mesh, bands at 4 k-points): 27 s on 16 vCPUs (AMD EPYC).", "r²SCAN+SOC single point with band energies (30 atoms, 3×3×3 k-mesh, with a search for the band edges over many further k-points): 16 s on 16 vCPUs (AMD EPYC).", "Together these used 11 vCPU-minutes.", "Of these, the runs added for a study of the band edges with spin–orbit coupling (methods run: r²SCAN+SOC) used 4.3 vCPU-minutes.", "A calculation may also rest on runs that weren't added for it."]}}